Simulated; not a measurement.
{"formula": "AgPS", "space_group": "Pnma", "property": "point defect", "of": {"defect": "Cl on S's site"}, "method": {"name": "r²SCAN supercell at one k-point, searched from several starting structures in PBEsol, corrected for its size, and set against HSE06's band edges", "program": "VASP 6.6.1, with our DFT code for the band edges and the permittivity, and pydefect 0.10.1 for the correction"}, "notes": ["Cl₂ is taken as no richer than at 1000 K and 1 bar, and all else is at 0 K.", "Only the nearest neighbours are listed, so longer bonds may be left out.", "The remaining notes are on the crystal's structure and ground state.", "r²SCAN puts Cu's and Ag's filled d levels too high, so such a compound's gap is typically 0.6 to 1.1 eV too narrow, and can close."], "caution": "Some of these results are doubtful; see the notes after them.", "structure": {"cell": {"a": 11.992, "b": 3.541, "c": 5.878}, "sites": [["Ag", "4c", 0.1468, 0.25, 0.0913], ["P", "4c", 0.0013, 0.25, 0.3739], ["S", "4c", 0.3428, 0.25, 0.2666]], "relaxed_in": "r²SCAN", "starting_structure": "a calculated one from the Alexandria database"}, "values": {"host_band_gap_eV": 0.89, "stable_charges": [1, -1], "transition_levels": [{"charges": "+1/-1", "above_valence_band_eV": 0.43, "below_conduction_band_eV": 0.46}], "formation_energy_with_fermi_level_at_valence_band_top_eV": {"+1": 0.69, "0": 1.39, "-1": 1.55}, "formation_energy_with_fermi_level_in_mid_gap_eV": 1.11, "growth_for_these_energies": {"favours_the_defect": "most", "chemical_potentials_from_elements_at_0_K_eV": {"Cl": -1.35, "S": -0.51}, "in_equilibrium_with": ["the phases into which the crystal would decompose, in its place", "elemental Ag", "solid Ag₃P₁₁ from the Materials Project", "solid Ag₃PS₄ from the Materials Project", "solid Ag₅PS₄Cl₂ from the Materials Project"]}, "capture_of_a_carrier": {"charge_before": 0, "captures": "hole", "zero_phonon_line_eV": 0.7, "relaxation_energy_eV": 0.4, "mean_phonon_energy_meV": 39, "huang_rhys_factor": 10.3, "classical_barrier_to_nonradiative_capture_eV": 0.06, "emission_peak_if_radiative_eV": null, "emission_width_at_300_K_eV": null}}, "ground_state": {"method": "r²SCAN", "program": "our DFT code", "energy_above_hull_meV_per_atom": 35, "magnetic_order": "none"}, "notes_on_the_results": {"notes": ["Charges from +1 to −1 were calculated, in a supercell of 72 atoms whose images lie 11.8 Å apart. There, at one mean-value k-point, away from Γ, VASP relaxed twelve defect structures with PBEsol, and then, with r²SCAN, the best at each charge that the defect held. A relaxation stops, often at its first step in the second functional, once it is predicted to gain under 4 meV more in the first or 8 meV in the second, and that gain is counted. One that runs out of steps may have up to 50 meV left. The size correction (after Kumagai and Oba) uses a static permittivity of 9.6 to 10.6 by axis, from our DFT code's perturbation theory with r²SCAN. That functional gives this crystal a direct gap of only 0.49 eV, so the permittivity is a rough one, from a coarse k-mesh that avoids the points of high symmetry.", "Aligned by the mean electrostatic potential, HSE06's valence-band top lies 0.37 eV below r²SCAN's, and its conduction-band bottom 0.14 eV above r²SCAN's, whose gap is 0.37 eV with the supercell's settings. Unless it is said below, a deep level stays put while those edges move, so its depth changes by that edge's shift.", "The level (+1/−1) takes more than one electron at once (negative U), and there the charge 0 lies 0.26 eV higher.", "At a charge of +1, it has 1 P at 2.09 Å, where S had 1 P at 2.07 Å. At a charge of −1, it has 3 Ag at 2.59 Å, where S had 1 P at 2.07 Å and 3 Ag at 2.57 to 2.61 Å (of which 1 P is now 3.24 Å away), and lies 1.2 Å off the site.", "These energies put the crystal 35 meV per atom above its competing phases of other formulas, so it is taken as level with them, which narrows the chemical potentials' range or fixes them.", "At a charge of 0 the defect can capture a hole from the valence-band top, which frees 0.70 eV. The atoms then move, by 3.8 amu^½ Å in mass-weighted distance, and give 0.40 eV to phonons, so the emission peaks at 0.30 eV. Of that relaxation, 0.05 eV is the correction for the cell's size, mostly for the ions' polarisation beyond it. The motion and its forces are only those within the cell. By the forces that set off that motion, the phonons' mean energy is 39 meV, and so the Huang–Rhys factor is 10. That makes the band 0.29 eV wide at half its height in the cold, and 0.37 eV at 300 K. The two states' parabolas cross 0.06 eV up, which is the classical barrier to capture without light. Any error in HSE06's gap passes into these energies. This capture is at the level (+1/0), 0.70 eV above the valence-band top and 0.19 eV below the conduction-band bottom. That isn't among the levels above, since the state at a charge of 0 misses being stable by 0.26 eV where it comes nearest. In that state, with one unpaired electron and 53% of the atoms' spin on three P, it has 1 P at 2.17 Å, where S had 1 P at 2.07 Å, and lies 0.3 Å off the site. Stiff modes rule the phonons' mean energy, so the Huang–Rhys factor is a lower bound. By these energies so much of what the capture frees goes to phonons that it would hardly give light, so its peak and width are only for information. In our tests in GaN, this method's emission peaks were 0.15 to 0.9 eV too low."], "on_the_method": {"known_error": "Twenty donors' levels were 0.15 eV from measured ones on average, but the seven deeper than 0.1 eV were 0.4 off and the worst 1.4; formation energies were 0.5 eV off for Schottky and Frenkel pairs, nearly all in halides, and a like calculation of neutral oxygen vacancies was 0.8 eV off."}}, "run_times": {"this_property": ["Our DFT code, r²SCAN single point (12 atoms, 48 k-points): 8 s on 4 vCPUs (AMD EPYC).", "Our DFT code, HSE06 single point with band energies (12 atoms, 64 k-points, bands at 1 k-point): 65 s on 16 vCPUs (AMD EPYC).", "Our DFT code, HSE06 single point (12 atoms, 64 k-points): 46 s on 16 vCPUs (AMD EPYC).", "Our DFT code, r²SCAN single point with band energies (12 atoms, 120 k-points, bands at 4 k-points): 10 s on 4 vCPUs (AMD EPYC).", "Our DFT code, r²SCAN DFPT permittivity and Born charges with their ground state (12 atoms, 30 k-points): 1.8 min on 16 vCPUs (AMD EPYC).", "Our DFT code, r²SCAN DFPT Γ-point phonons with their ground state (12 atoms, 30 k-points): 6.3 min on 16 vCPUs (AMD EPYC).", "pydefect, finite-size charge corrections, 13 runs: 2 to 3 s each on 4 vCPUs (AMD EPYC), summing to 33 s.", "Its runs, timed or not, include those on the perfect crystal, and any on an element, but not those behind its hull of competing phases."]}}